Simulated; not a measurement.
{"formula": "PtSn", "space_group": "P6_3/mmc", "property": "relaxed structure and ground state", "method": {"name": "vdW-DF2", "program": "VASP 6.6.1", "in_general": "The crystal is relaxed with density functional theory in VASP, a plane-wave PAW code, using vdW-DF2, a nonlocal van der Waals functional, with spin. DFT starts from a learned potential's guess (PET-MAD or PET-OMat) where that lies near the starting structure, and from the starting structure too where the guess goes far. A few collinear magnetic orders are tried wherever a moment survives, and the relaxation keeps the starting symmetry unless such an order lowers it. All this is at 0 K, for perfectly ordered crystals, without zero-point energy, spin–orbit coupling or a Hubbard U. VASP gives the energies, forces and stresses, and our own optimiser moves the atoms and the cell, with the stress corrected for the finite cutoff."}, "structure": {"cell": {"a": 4.339, "c": 5.72}, "sites": [["Pt", "2a", 0, 0, 0], ["Sn", "2c", "1/3", "2/3", 0.25]], "relaxed_in": "vdW-DF2", "starting_structure": "a measured one from the Crystallography Open Database", "before_relaxation": {"space_group": "P6_3/mmc", "cell": {"a": 4.108, "c": 5.45}, "sites": [["Pt", "2a", 0, 0, 0], ["Sn", "2c", "1/3", "2/3", 0.25]]}}, "values": {"volume_Å3_per_atom": 23.32, "density_g_per_cm3": 11.17, "formation_energy_eV_per_atom": -0.473, "band_gap_eV": 0.0, "magnetic_order": "none"}, "measured": ["Measured at an unlisted temperature: a = 4.108 Å and c = 5.450 Å (Durussel et al., Journal of Alloys and Compounds 215, 175, 1994; COD 1539840). The relaxed volume is 17.1% larger."], "notes_on_the_results": {"notes": ["Relaxed PtSn: space group P6_3/mmc, 4 atoms in the primitive cell, 23.32 Å³ per atom, 11.17 g/cm³", "Neighbours: Pt has 2 Pt at 2.86 Å and 6 Sn at 2.88 Å. Sn has 6 Pt at 2.88 Å. The shortest Sn–Sn distance is 3.80 Å.", "Formation energy: −0.473 eV per atom, from fcc Pt (space group Fm-3m) and grey Sn (space group Fd-3m).", "Magnetism: no moments. No lower state came from starting with parallel or opposed spins.", "Band gap (vdW-DF2): none, so it is a metal. The density of states at the Fermi level, averaged over about 0.1 eV, is 0.53 per eV per atom."]}, "run_times": {"this_calculation": ["VASP, vdW-DF2 single point, 8 runs (light settings): from 25 s (4 atoms, 100 k-points, spin-polarised) to 2.3 min (8 atoms, 192 k-points, spin-polarised) on 16 vCPUs, summing to 11 min.", "The learned potential PET-OMat, finite-difference Hessian to precondition DFT's relaxation, 2 runs (4 atoms): 7 to 11 s each on 4 vCPUs (AMD EPYC).", "VASP, vdW-DF2 relaxation, 2 runs (4 atoms, 4 steps): 95 s (294 k-points) and 4.9 min (1,440 k-points) on 16 vCPUs (AMD EPYC).", "VASP, vdW-DF2 single point with band energies (4 atoms, 567 k-points, bands at 109 k-points): 54 s on 16 vCPUs (AMD EPYC).", "Together these used 4.8 vCPU-hours."]}}